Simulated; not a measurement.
{"formula": "BiRhSe", "space_group": "P2_13", "property": "refractive index and optical absorption", "method": {"name": "r²SCAN by independent particles, moved to HSE06's gap, without excitons, local fields, phonons or spin–orbit coupling", "program": "dft", "known_error": "In our tests on 54 crystals with direct gaps over 1.2 eV, it missed the refractive index measured below the gap by 3% on average, while Abbe numbers were about a quarter too high, and absorption near the edge was often only half the measured."}, "notes": ["If p, d or f levels of Bi form a band edge, spin–orbit coupling mixes them, which can brighten a weak or forbidden transition, though not one that parity forbids.", "The onsets share the error of HSE06's gap. In our tests on 13 compounds of Ru, Rh or Os without moments, to which it gave under 2.3 eV, HSE06's gap was always wider than the measured one, by 0.35 eV on average.", "Coordinates of k are in the reciprocal axes of the conventional cell.", "The remaining notes are on the crystal's structure and ground state.", "The ground state's two gaps alone don't show whether spin–orbit coupling has inverted the bands.", "Without spin–orbit coupling, the gap in r²SCAN of a compound of Pb, Bi or Po can be far wider than the real one, as it is in PbTe and Bi₂Te₃.", "With spin–orbit coupling a gap in r²SCAN is usually too narrow, unless the bands are inverted, so it needn't be nearer the real one than the gap without."], "caution": "Some of these results are doubtful; see the notes after them.", "structure": {"cell": {"a": 6.34}, "sites": [["Bi", "4a", 0.3709, 0.3709, 0.3709], ["Rh", "4a", 0.0127, 0.0127, 0.0127], ["Se", "4a", 0.6219, 0.6219, 0.6219]], "relaxed_in": "r²SCAN", "starting_structure": "a calculated one from the Materials Project"}, "values": {"refractive_index_at_long_wavelengths": 4.95, "electronic_permittivity": 24.5, "refractive_index_at_589_nm": 4.64, "abbe_number": null, "onset_of_direct_absorption_at_1_per_μm_eV": 1.02, "onset_above_band_gap_eV": 0.32, "onset_of_direct_absorption_at_10_per_μm_eV": 1.09, "direct_absorption_at_589_nm_per_μm": 73, "efficiency_of_an_ideal_solar_cell_0.5_μm_thick_by_direct_absorption_percent": 18.2}, "ground_state": {"method": "r²SCAN", "program": "dft", "energy_above_hull_meV_per_atom": 0, "magnetic_order": "none"}, "notes_on_the_results": {"notes": ["Every transition is moved up by 0.22 eV, which makes the least direct gap 1.02 eV, as in HSE06. The band gap in HSE06 is 0.70 eV, and without phonons nothing is absorbed between the two.", "The transition across r²SCAN's least direct gap, at a point near k = (0.24, 0, 0), is weak: its Kane energy 2|p|²/m is 0.37 eV, as a mean over polarisations. The first transition at that point whose mean Kane energy is 1 eV or more lies 0.75 eV higher. But absorption is strong just above that gap, so the transition across the least direct gap doesn't describe the edge.", "Up to 8 eV, the mean ε₂, smoothed, has peaks of 35 at 1.7 eV and 5.8 at 7.4 eV.", "Light of 589 nm lies above the direct gap, so the index there is the real part of a complex one, which we haven't tested and which can change fast with the wavelength. The index doesn't rise from 656 nm to 486, where it is 5.11 and 3.73, so it has no Abbe number.", "Sunlight (AM1.5G) offers 60.5 mA/cm² above the band gap of 0.70 eV, of which a film 500 nm thick on a mirror, with no reflection at its front, absorbs 47.0. With only the radiative loss of a perfect absorber with that gap, a film's efficiency would be 18.2%.", "Spin–orbit coupling, which is left out, narrows the least direct gap by 0.09 eV, and may move the onsets by as much."]}, "run_times": {"this_property": ["HSE06 single point with band energies (12 atoms, 54 k-points, bands at 4 k-points): 1.7 min on 16 vCPUs (AMD EPYC).", "HSE06 single point (12 atoms, 54 k-points): 21 s on 16 vCPUs (AMD EPYC).", "r²SCAN single point with independent-particle optics, 2 runs (12 atoms, 128 k-points): 32 s (1 k-point for the optics, 38 empty bands) and 7.6 min (69 empty bands) on 4 vCPUs (AMD EPYC).", "Together these used 65 vCPU-minutes."]}}